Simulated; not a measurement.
{"material": "Hf₅Si₃ on AlN(000-1)", "family": "contacts to nitride semiconductors", "design": {"semiconductor": "AlN", "face": "(000-1)", "contact": "Hf5Si3"}, "name": "Hf₅Si₃ on AlN(000-1)", "semiconductor": "AlN", "semiconductor_face": "(000-1)", "contact": "Hf5Si3", "contact_structure": "Mn₅Si₃ type", "contact_space_group": "P6_3/mcm", "spin": "none, so any magnetic order is left out", "terminating_element": null, "segregated_element": null, "method": "Periodic cells of alternating semiconductor and contact, each with two interfaces and its own orientation of the contact, which takes the strain. The learned potential PET-MAD chose each cell's endings and arrangement. Our DFT code then relaxed all but the semiconductor's middle in r²SCAN (PAW, 480 eV). A barrier joins r²SCAN's Fermi level to the bulk's HSE06 band edges through the electrostatic potential in that middle, with spin–orbit coupling in the valence edge. It is the named face's, and the interface energy is the mean of that face's and the opposite one's. The interface energy is against the bulk semiconductor and the strained contact, whose strain energy is the learned potential's, at the chemical potentials given, which are in the middle of any range that is left free, and against the pure element for any added atoms. That with no reservoir has each cell at the potentials that favour it least, of those that the two crystals allow. A relaxation has settled once its forces are under 0.12 eV/Å and the next step promises under 0.03 eV, or once they are under 0.35 eV/Å and two steps have gained under 0.03 eV.", "check_against_measurements": {"summary": "This method failed its comparison with measurements on such contacts. Against published electron barriers of 13 contacts on GaN and AlN, it was 1.16 eV off (root mean square), though studies of n-type and p-type layers differ by more than that among themselves. Within one study, the difference between two contacts was 1.00 eV off, which is worse than the 0.42 eV of predicting none. AlGaN₂, BN, most compounds and interface energies are unchecked. That comparison came before the search was made to favour stoichiometric faces, and a rerun of most of its cases was still worse than predicting none. The calculated gaps of GaN and AlN are 3.15 and 5.61 eV, against a measured 3.43 (Liu et al., MRS Proceedings) and 6.02 (Physical Review B 82, 075208, 2010). So these values are this method's, and aren't known to be a real contact's.", "properties": {}}, "notes": ["with one cell, the barrier is that of the arrangement found, and another search could give a different one", "on this polar face the barrier is rough, as the potential's slope in the semiconductor's middle is followed in a straight line to the face", "every interface is clean and at 0 K; the search lets the outer 3 to 4 Å of each crystal mix, which for a reactive metal can take up most or all of the contact, as that may be only 11 Å thick", "the search is short and can miss the lowest arrangement, and the barriers have no image lowering or band bending", "the k-mesh is shifted to leave out the zone's centre, so states at a band's very edge aren't sampled; a negative barrier means that the Fermi level lies in the band, and its size is rough", "VASP supplied the band edges' small steps from the k-mesh to the true extrema, and the spin–orbit shift", "in choosing the cells, any more or less N than a stoichiometric face has was priced at whichever end of the semiconductor's range of chemical potentials favours it least", "the search could add or remove outer atoms, so the element that meets the contact needn't be the one that usually ends this face"], "electron_barrier_eV": 2.47, "hole_barrier_eV": 3.14, "hse06_band_gap_eV": 5.61, "interface_energy_J_per_m2": 2.08, "interface_energy_with_no_reservoir_J_per_m2": 2.25, "values_are": "means over the cells", "cells_without_a_result": 0, "barrier_standard_error_eV": 0.27, "barrier_standard_error_is": "from the 0.27 eV by which such a contact's cells usually scatter", "chemical_potentials_against_the_elements_eV": {"Al": -1.63, "N": -1.63, "Hf": -0.63, "Si": -1.05}, "cells": [{"contact_face": "(0001)", "contact_strains_percent": [4.5, 4.5], "area_angstrom2": 58.5, "formula": "Al63Hf28N63Si18", "electron_barrier_eV": 2.47, "hole_barrier_eV": 3.14, "interface_energy_J_per_m2": 2.08, "rough_electron_barrier_at_the_opposite_face_eV": 2.03, "k_mesh": [4, 4, 1], "largest_force_eV_per_angstrom": 0.094, "relaxation_settled": true, "thickest_mixed_layer_angstrom": 0.0, "contact_atoms": 46, "contact_atoms_over_3.6_angstrom_from_the_semiconductors": 31, "structure_from_the_learned_potential": {"lattice_angstrom": [[6.212, 5.38, 0.0], [-7.765, 2.69, 0.0], [-0.006, 3.581, 37.969]], "species": ["Hf", "Hf", "Hf", "Si", "Si", "Si", "Hf", "Hf", "Hf", "Hf", "Hf", "Si", "Si", "Si", "Al", "Al", "Al", "Al", "Al", "Al", "Al", "N", "N", "N", "N", "N", "N", "N", "Al", "Al", "Al", "Al", "Al", "Al", "Al", "N", "N", "N", "N", "N", "N", "N", "Al", "Al", "Al", "Al", "Al", "Al", "Al", "N", "N", "N", "N", "N", "N", "N", "Al", "Al", "Al", "Al", "Al", "Al", "Al", "N", "N", "N", "N", "N", "N", "N", "Al", "Al", "Al", "Al", "Al", "Al", "Al", "N", "N", "N", "N", "N", "N", "N", "Al", "Al", "Al", "Al", "Al", "Al", "Al", "N", "N", "N", "N", "N", "N", "N", "Al", "Al", "Al", "Al", "Al", "Al", "Al", "N", "N", "N", "N", "N", "N", "N", "Al", "Al", "Al", "Al", "Al", "Al", "Al", "N", "N", "N", "N", "N", "N", "N", "Al", "Al", "Al", "Al", "Al", "Al", "Al", "N", "N", "N", "N", "N", "N", "N", "Si", "Si", "Si", "Hf", "Hf", "Hf", "Hf", "Hf", "Si", "Si", "Si", "Hf", "Hf", "Hf", "Hf", "Hf", "Si", "Si", "Hf", "Hf", "Si", "Hf", "Hf", "Hf", "Si", "Hf", "Si", "Si", "Hf", "Hf", "Hf", "Hf"], "cartesian_positions_angstrom": [[-2.001, 2.485, -15.111], [-1.143, 7.781, -15.109], [1.611, 3.189, -15.107], [3.788, 5.07, -15.087], [-4.722, 3.431, -15.088], [-0.597, 4.949, -15.086], [-3.098, 5.376, -13.595], [1.56, 6.276, -13.437], [-1.5, 0.554, -12.647], [-5.924, 3.794, -12.646], [-0.311, 3.718, -12.646], [-2.999, 2.91, -12.534], [-1.012, 6.698, -12.532], [2.483, 3.834, -12.531], [-3.106, 5.38, -10.22], [3.043, 5.318, -10.257], [-0.019, 5.465, -10.254], [-4.57, 2.662, -10.255], [-1.618, 2.673, -10.253], [-1.503, 8.018, -10.252], [1.573, 2.756, -10.252], [-1.561, 0.843, -9.778], [-0.04, 3.62, -9.775], [-6.16, 3.604, -9.777], [1.555, 6.275, -9.648], [-1.572, 6.267, -9.581], [3.124, 3.575, -9.579], [-3.102, 3.608, -9.581], [-1.553, 0.88, -7.771], [-0.014, 3.595, -7.77], [-6.197, 3.595, -7.771], [1.554, 6.276, -7.722], [-1.557, 6.27, -7.691], [3.114, 3.586, -7.69], [-3.108, 3.593, -7.691], [1.533, 2.69, -7.208], [0.012, 0.017, -7.208], [-1.543, 2.671, -7.208], [3.114, 5.39, -7.174], [0.006, 5.368, -7.174], [-4.672, 2.691, -7.175], [-3.105, 5.379, -7.126], [-4.664, 2.69, -5.255], [-3.105, 5.379, -5.232], [-1.547, 2.681, -5.269], [0.004, 5.374, -5.255], [0.006, 0.009, -5.27], [1.544, 2.689, -5.269], [3.11, 5.385, -5.255], [-6.213, 3.591, -4.694], [3.096, 3.587, -4.695], [-3.102, 3.576, -4.695], [-1.547, 6.284, -4.695], [-1.548, 0.894, -4.694], [-0.004, 3.582, -4.694], [1.553, 6.276, -4.693], [-6.212, 3.586, -2.781], [3.106, 3.586, -2.781], [-3.106, 3.586, -2.781], [-1.553, 6.276, -2.781], [-1.553, 0.897, -2.781], [0.0, 3.586, -2.781], [1.553, 6.276, -2.781], [-4.659, 2.69, -2.193], [-3.106, 5.38, -2.193], [-1.553, 2.69, -2.193], [0.0, 5.38, -2.193], [0.0, 0.0, -2.193], [1.553, 2.69, -2.193], [3.106, 5.38, -2.193], [-4.659, 2.69, -0.294], [-3.106, 5.38, -0.294], [-1.553, 2.69, -0.294], [0.0, 5.38, -0.294], [0.0, 0.0, -0.294], [1.553, 2.69, -0.294], [3.106, 5.38, -0.294], [-6.212, 3.586, 0.294], [3.106, 3.586, 0.294], [-3.106, 3.586, 0.294], [-1.553, 6.276, 0.294], [-1.553, 0.897, 0.294], [0.0, 3.586, 0.294], [1.553, 6.276, 0.294], [-6.212, 3.586, 2.193], [3.106, 3.586, 2.193], [-3.106, 3.586, 2.193], [-1.553, 6.276, 2.193], [-1.553, 0.897, 2.193], [0.0, 3.586, 2.193], [1.553, 6.276, 2.193], [-4.659, 2.69, 2.781], [-3.106, 5.38, 2.781], [-1.553, 2.69, 2.781], [0.0, 5.38, 2.781], [0.0, 0.0, 2.781], [1.553, 2.69, 2.781], [3.106, 5.38, 2.781], [-4.658, 2.69, 4.671], [-3.105, 5.38, 4.671], [-1.549, 2.689, 4.672], [0.001, 5.38, 4.674], [-0.001, -0.002, 4.672], [1.554, 2.69, 4.671], [3.106, 5.382, 4.672], [-6.213, 3.584, 5.279], [3.105, 3.588, 5.279], [-3.103, 3.586, 5.279], [-1.554, 6.274, 5.284], [-1.553, 0.896, 5.279], [0.003, 3.586, 5.284], [1.552, 6.278, 5.284], [-6.218, 3.58, 7.161], [3.103, 3.595, 7.161], [-3.097, 3.584, 7.161], [-1.553, 0.897, 7.165], [1.553, 6.28, 7.169], [0.004, 3.584, 7.17], [-1.557, 6.274, 7.17], [0.0, 5.379, 7.785], [-1.545, 2.688, 7.784], [3.103, 5.387, 7.784], [-4.656, 2.704, 7.784], [6.207, 5.373, 7.785], [-3.12, 5.375, 7.785], [1.564, 2.679, 7.786], [-4.65, 2.713, 9.647], [-3.128, 5.372, 9.649], [1.57, 2.672, 9.651], [0.001, 5.38, 9.657], [-1.507, 2.65, 9.672], [3.12, 5.438, 9.673], [6.156, 5.36, 9.673], [1.533, 6.32, 10.27], [-1.58, 6.236, 10.27], [0.048, 3.582, 10.271], [-3.051, 3.58, 10.275], [3.084, 3.635, 10.277], [-6.243, 3.54, 10.278], [-1.552, 0.896, 10.32], [3.163, 4.058, 12.116], [-2.727, 3.305, 12.117], [-6.646, 3.402, 12.116], [-1.806, 6.105, 12.351], [1.532, 6.587, 12.352], [0.273, 3.454, 12.354], [-1.553, 0.898, 12.796], [-4.659, 4.485, 13.508], [-3.75, 2.09, 14.838], [-3.038, 6.462, 14.838], [0.583, 2.201, 14.84], [1.98, 4.661, 14.868], [-0.366, 7.454, 14.87], [-1.608, 4.026, 14.872], [-4.657, 4.483, 16.191], [-1.553, 0.895, 16.037], [-6.828, 3.129, 17.513], [-2.401, 3.276, 17.514], [-1.989, 6.068, 17.502], [0.397, 3.311, 17.502], [3.024, 4.35, 17.514], [1.595, 6.758, 17.502], [-1.552, 0.895, 18.835], [-4.659, 4.481, 18.858], [-3.023, 6.424, 20.192], [-1.586, 4.001, 20.202], [-3.79, 2.093, 20.195], [0.608, 2.231, 20.194], [1.985, 4.69, 20.203], [-0.397, 7.44, 20.205], [-4.658, 4.482, 21.592], [-1.552, 0.891, 21.562]]}, "structure_relaxed_in_r2scan": {"lattice_angstrom": [[6.212, 5.38, 0.0], [-7.765, 2.69, 0.0], [-0.002, 3.577, 37.925]], "species": ["Hf", "Hf", "Hf", "Si", "Si", "Si", "Hf", "Hf", "Hf", "Hf", "Hf", "Si", "Si", "Si", "Al", "Al", "Al", "Al", "Al", "Al", "Al", "N", "N", "N", "N", "N", "N", "N", "Al", "Al", "Al", "Al", "Al", "Al", "Al", "N", "N", "N", "N", "N", "N", "N", "Al", "Al", "Al", "Al", "Al", "Al", "Al", "N", "N", "N", "N", "N", "N", "N", "Al", "Al", "Al", "Al", "Al", "Al", "Al", "N", "N", "N", "N", "N", "N", "N", "Al", "Al", "Al", "Al", "Al", "Al", "Al", "N", "N", "N", "N", "N", "N", "N", "Al", "Al", "Al", "Al", "Al", "Al", "Al", "N", "N", "N", "N", "N", "N", "N", "Al", "Al", "Al", "Al", "Al", "Al", "Al", "N", "N", "N", "N", "N", "N", "N", "Al", "Al", "Al", "Al", "Al", "Al", "Al", "N", "N", "N", "N", "N", "N", "N", "Al", "Al", "Al", "Al", "Al", "Al", "Al", "N", "N", "N", "N", "N", "N", "N", "Si", "Si", "Si", "Hf", "Hf", "Hf", "Hf", "Hf", "Si", "Si", "Si", "Hf", "Hf", "Hf", "Hf", "Hf", "Si", "Si", "Hf", "Hf", "Si", "Hf", "Hf", "Hf", "Si", "Hf", "Si", "Si", "Hf", "Hf", "Hf", "Hf"], "cartesian_positions_angstrom": [[-1.999, 2.486, -15.088], [-1.152, 7.786, -15.068], [1.615, 3.194, -15.082], [3.774, 5.078, -15.047], [-4.721, 3.422, -15.053], [-0.596, 4.973, -15.061], [-3.102, 5.376, -13.557], [1.562, 6.293, -13.294], [-1.447, 0.631, -12.6], [-6.045, 3.828, -12.611], [-0.276, 3.636, -12.614], [-2.958, 2.915, -12.531], [-1.031, 6.724, -12.538], [2.468, 3.828, -12.54], [-3.106, 5.378, -10.337], [3.026, 5.318, -10.273], [-0.014, 5.474, -10.273], [-4.568, 2.648, -10.276], [-1.607, 2.666, -10.272], [-1.501, 8.029, -10.27], [1.559, 2.756, -10.273], [-1.572, 0.84, -9.753], [-0.038, 3.632, -9.744], [-6.151, 3.598, -9.754], [1.552, 6.275, -9.615], [-1.571, 6.268, -9.598], [3.12, 3.573, -9.599], [-3.103, 3.602, -9.601], [-1.558, 0.878, -7.795], [-0.013, 3.6, -7.791], [-6.192, 3.592, -7.795], [1.552, 6.276, -7.727], [-1.562, 6.267, -7.732], [3.118, 3.582, -7.732], [-3.108, 3.597, -7.733], [1.537, 2.691, -7.197], [0.01, 0.014, -7.2], [-1.546, 2.674, -7.198], [3.113, 5.383, -7.162], [-0.0, 5.372, -7.159], [-4.666, 2.694, -7.161], [-3.106, 5.379, -7.127], [-4.663, 2.692, -5.263], [-3.106, 5.379, -5.247], [-1.549, 2.682, -5.281], [-0.0, 5.375, -5.262], [0.004, 0.008, -5.282], [1.545, 2.689, -5.281], [3.11, 5.382, -5.263], [-6.213, 3.591, -4.684], [3.098, 3.586, -4.683], [-3.101, 3.58, -4.683], [-1.55, 6.284, -4.683], [-1.548, 0.895, -4.684], [-0.003, 3.583, -4.684], [1.553, 6.276, -4.682], [-6.212, 3.586, -2.781], [3.106, 3.586, -2.781], [-3.106, 3.586, -2.781], [-1.553, 6.276, -2.781], [-1.553, 0.897, -2.781], [0.0, 3.586, -2.781], [1.553, 6.276, -2.781], [-4.659, 2.69, -2.193], [-3.106, 5.38, -2.193], [-1.553, 2.69, -2.193], [0.0, 5.38, -2.193], [0.0, 0.0, -2.193], [1.553, 2.69, -2.193], [3.106, 5.38, -2.193], [-4.659, 2.69, -0.294], [-3.106, 5.38, -0.294], [-1.553, 2.69, -0.294], [0.0, 5.38, -0.294], [0.0, 0.0, -0.294], [1.553, 2.69, -0.294], [3.106, 5.38, -0.294], [-6.212, 3.586, 0.294], [3.106, 3.586, 0.294], [-3.106, 3.586, 0.294], [-1.553, 6.276, 0.294], [-1.553, 0.897, 0.294], [0.0, 3.586, 0.294], [1.553, 6.276, 0.294], [-6.212, 3.586, 2.193], [3.106, 3.586, 2.193], [-3.106, 3.586, 2.193], [-1.553, 6.276, 2.193], [-1.553, 0.897, 2.193], [0.0, 3.586, 2.193], [1.553, 6.276, 2.193], [-4.659, 2.69, 2.781], [-3.106, 5.38, 2.781], [-1.553, 2.69, 2.781], [0.0, 5.38, 2.781], [0.0, 0.0, 2.781], [1.553, 2.69, 2.781], [3.106, 5.38, 2.781], [-4.659, 2.691, 4.682], [-3.106, 5.38, 4.681], [-1.55, 2.69, 4.684], [0.0, 5.38, 4.683], [-0.001, -0.002, 4.684], [1.554, 2.69, 4.681], [3.104, 5.382, 4.684], [-6.212, 3.586, 5.267], [3.106, 3.587, 5.267], [-3.105, 3.587, 5.267], [-1.554, 6.272, 5.271], [-1.553, 0.897, 5.264], [0.005, 3.588, 5.272], [1.55, 6.28, 5.272], [-6.217, 3.58, 7.167], [3.102, 3.595, 7.168], [-3.096, 3.586, 7.167], [-1.553, 0.897, 7.169], [1.55, 6.282, 7.176], [0.007, 3.588, 7.177], [-1.554, 6.271, 7.176], [0.001, 5.38, 7.771], [-1.542, 2.691, 7.748], [3.1, 5.388, 7.748], [-4.653, 2.703, 7.76], [6.208, 5.37, 7.747], [-3.119, 5.379, 7.761], [1.561, 2.68, 7.762], [-4.646, 2.718, 9.653], [-3.135, 5.379, 9.655], [1.568, 2.669, 9.658], [0.0, 5.38, 9.682], [-1.509, 2.65, 9.661], [3.119, 5.439, 9.663], [6.155, 5.363, 9.661], [1.544, 6.32, 10.232], [-1.584, 6.25, 10.231], [0.039, 3.574, 10.233], [-3.049, 3.586, 10.225], [3.08, 3.638, 10.227], [-6.241, 3.54, 10.225], [-1.552, 0.897, 10.234], [3.212, 4.013, 12.085], [-2.794, 3.274, 12.083], [-6.634, 3.468, 12.078], [-1.754, 6.099, 12.326], [1.511, 6.547, 12.328], [0.22, 3.495, 12.333], [-1.544, 0.891, 12.746], [-4.664, 4.48, 13.497], [-3.766, 2.086, 14.813], [-3.033, 6.458, 14.801], [0.579, 2.212, 14.816], [1.971, 4.659, 14.854], [-0.358, 7.418, 14.849], [-1.621, 4.036, 14.864], [-4.65, 4.479, 16.184], [-1.558, 0.886, 16.019], [-6.834, 3.143, 17.493], [-2.399, 3.276, 17.503], [-2.002, 6.07, 17.471], [0.4, 3.316, 17.479], [3.015, 4.35, 17.5], [1.605, 6.765, 17.48], [-1.559, 0.894, 18.82], [-4.655, 4.478, 18.85], [-3.017, 6.438, 20.177], [-1.592, 4.001, 20.184], [-3.781, 2.086, 20.177], [0.596, 2.222, 20.184], [1.99, 4.688, 20.181], [-0.385, 7.419, 20.176], [-4.646, 4.485, 21.603], [-1.56, 0.896, 21.556]]}}], "notes_on_the_results": {"notes": ["the search could add or remove atoms at the chemical potentials given, as if from a reservoir, and the interface energy includes what that gained; had the two crystals been their only source, with pure elements left over, the same cells would give 2.25 J/m², or less if those elements reacted in turn"]}, "run_times": ["structure search with the learned potential PET-MAD (172 atoms): 599 s on 16 vCPUs (AMD EPYC).", "r²SCAN relaxation in our DFT code (172 atoms): 297 s on 16 vCPUs (Intel Xeon).", "r²SCAN single point in our DFT code (172 atoms): 988 s on 16 vCPUs (AMD EPYC)."]}